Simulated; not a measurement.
{"formula": "CaAg2F8", "space_group": "P4/mcc", "property": "band gap under pressure", "method": {"name": "r²SCAN, from cells of slightly less and more volume with the shape and atoms relaxed, at 0 K", "program": "dft", "known_error": "In our tests of r²SCAN on nine mostly stiff crystals without moments, the gap's dE/d ln V was on average 1.0 eV from the measured one and its dE/dP 7 meV per GPa, though a soft crystal's error per GPa can be many times that."}, "notes": ["The remaining notes are on the crystal's structure and ground state.", "In our tests on oxides and fluorides of Cu or Ag that is beyond divalent, the gap in r²SCAN was typically 45 to 65% narrower than HSE06's, which may itself be too wide."], "values": {"gap_slope_with_pressure_meV_per_GPa": -65.3, "gap_slope_with_log_volume_eV": 1.67, "least_direct_gap_slope_with_log_volume_eV": 1.4, "hydrostatic_bulk_modulus_GPa": 25.5}, "structure": {"cell": {"a": 5.583, "c": 10.602}, "sites": [["Ag", "4e", 0, 0.5, 0], ["Ca", "2a", 0, 0, 0.25], ["F", "16n", 0.1594, 0.3081, 0.1251]], "relaxed_in": "r²SCAN", "starting_structure": "a guess, made by putting other elements into another crystal's structure, and relaxing or resizing it with learned potentials"}, "ground_state": {"method": "r²SCAN", "program": "dft", "energy_above_hull_meV_per_atom": 0, "band_gap_eV": 1.8, "magnetic_order": "none"}, "notes_on_the_results": {"notes": ["With 2% less and more volume (steps of 0.02 in ln V), and the shape and atoms relaxed, the pressure changes by +0.54 and −0.48 GPa, which is a bulk modulus of 25.5 GPa. Each 1% of volume changes a by 0.45% and c by 0.10%.", "The r²SCAN gap changes by −34 meV when squeezed and by +33 meV when stretched, so dE/d ln V is 1.67 eV and dE/dP is −65.3 meV per GPa.", "The least direct gap changes by −28 meV when squeezed and by +28 meV when stretched, so its dE/d ln V is 1.40 eV and its dE/dP is −54.7 meV per GPa."]}, "run_times": {"this_property": ["r²SCAN relaxation in a fixed cell, 5 runs (22 atoms, 128 k-points): from 8 s (1 step) to 16 s (4 steps) on 16 vCPUs (AMD EPYC), summing to 61 s.", "r²SCAN single point with band energies, 2 runs (22 atoms, 36 k-points, bands at 15 k-points): 11 to 13 s each on 4 vCPUs (AMD EPYC).", "r²SCAN single point with band energies (22 atoms, 36 k-points, bands at 46 k-points): 11 s on 16 vCPUs (AMD EPYC).", "Together these used 21 vCPU-minutes."]}}